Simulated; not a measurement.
{"material": "amorphous Sn₀.₇Ta₀.₃O₂.₁₅ on GaN", "family": "amorphous insulators on GaN and silicon carbide", "design": {"channel": "GaN", "host": "Sn", "guest": "Ta", "share": 0.3, "nitrogen": 0}, "what": "one cell of amorphous Sn₀.₇Ta₀.₃O₂.₁₅", "formula": "Sn23Ta10O71", "method": "Quenched from the melt with the learned potential PET-MAD, which also gave the vibrations, and relaxed with its cell in r²SCAN (our DFT code). The gap with vibrations is from one snapshot, so its difference from the gap at rest is noisy. A gap is at Γ. It passes over one filled level for every 20 anions, and up to as many empty ones that are spread over fewer than ten atoms. The optical permittivity is from r²SCAN in VASP.", "check_against_measurements": {"summary": "Barriers for holes were compared with 18 photoemission values from three groups, mostly of simple oxides on GaN. A change of insulator within one group's values was 0.63 eV off, against 1.03 eV for predicting no change, but among the metal oxides alone it was hardly better than predicting no change. Barriers for electrons failed the same check (1.6 eV off, no better than no change), and oxynitrides, the interface's own dipole and the other properties are unchecked.", "properties": {"barrier for holes": {"bar": "missed, with an error in a change of 0.63 eV, where 0.5 was allowed and predicting no change gives 1.03", "least_change_taken_as_resolved": "0.65 eV"}}, "failed": {"barrier for electrons": "an error in a change of 1.63 eV, against a bar of 0.50 and 1.60 for predicting no change"}}, "known_limit": "Against 12 measured cases on GaN and SiC, ten of this method's conduction edges were within about 0.8 eV, as often high as low. MgO's was about 3 eV too low, and that of an oxide of Al and Ti 1.5 eV too high. So a change in the barrier for electrons between insulators was no better than predicting none.", "caveats": ["By our own rule, a cell is partly crystallised if its cations' strongest Bragg peak is over half a perfect crystal's. Glassy ones have 0.15 to 0.4 of it, and some lie between.", "The hybrid's gaps of these glasses can miss those of real films by about 2 eV either way. Silica's is 9.9 eV against a measured 8.9 (Afanas'ev and Stesmans, 2000), and MgO's barriers on GaN are 2.3 eV for holes and 0.1 for electrons, against a measured 1.2 and 2.8 (Supardan and colleagues, 2019)."], "quench_ps": 13.8, "partly_crystallised": false, "density_g_cm3": 6.513, "optical_permittivity_zz": 3.84, "gap_ev": {"r2scan": 2.357, "hse06": 3.38, "dielectric_dependent_pbe0": 4.224, "dielectric_dependent_pbe0_with_vibrations": 3.854}, "cations": {"Sn": {"anions_around": 5.783, "median_bond_angstrom": 2.063}, "Ta": {"anions_around": 5.9, "median_bond_angstrom": 2.005}}, "largest_force_left_ev_angstrom": 0.028, "structure_from_learned_potential": {"lattice_angstrom": [[11.385, 0.0, 0.0], [0.0, 11.385, 0.0], [0.0, 0.0, 11.385]], "sites_fractional": [["O", 0.7253, 0.8932, 0.604], ["Sn", 0.758, 0.2619, 0.1913], ["Sn", 0.4399, 0.6861, 0.4034], ["Sn", 0.6086, 0.6128, 0.1749], ["O", 0.5918, 0.2117, 0.1664], ["O", 0.0981, 0.7205, 0.659], ["O", 0.4068, 0.1311, 0.6365], ["Sn", 0.9883, 0.1965, 0.0854], ["Sn", 0.3241, 0.3746, 0.7434], ["Ta", 0.6086, 0.4069, 0.3877], ["O", 0.3278, 0.2412, 0.8575], ["O", 0.773, 0.1264, 0.6957], ["Sn", 0.8881, 0.9926, 0.6244], ["Ta", 0.1148, 0.2905, 0.3446], ["O", 0.0132, 0.1173, 0.6459], ["O", 0.4808, 0.7283, 0.2205], ["O", 0.703, 0.4372, 0.2234], ["O", 0.8323, 0.2711, 0.0259], ["Sn", 0.0708, 0.7856, 0.1219], ["O", 0.392, 0.9361, 0.2473], ["Ta", 0.4986, 0.0797, 0.1966], ["Sn", 0.8468, 0.5006, 0.5302], ["O", 0.9295, 0.3364, 0.2221], ["O", 0.4018, 0.8062, 0.9741], ["O", 0.025, 0.305, 0.4777], ["O", 0.577, 0.0807, 0.5014], ["O", 0.9604, 0.4756, 0.6578], ["O", 0.2291, 0.9099, 0.6782], ["O", 0.7201, 0.2735, 0.3681], ["Sn", 0.7618, 0.7516, 0.705], ["O", 0.54, 0.8216, 0.4558], ["O", 0.6361, 0.9999, 0.2821], ["Ta", 0.6486, 0.9388, 0.4556], ["O", 0.8483, 0.6804, 0.5604], ["O", 0.7003, 0.8014, 0.8655], ["O", 0.1588, 0.8015, 0.9149], ["O", 0.8069, 0.0554, 0.4733], ["Sn", 0.641, 0.9471, 0.9368], ["O", 0.8377, 0.3206, 0.5831], ["O", 0.4133, 0.1177, 0.3466], ["O", 0.4593, 0.3464, 0.3633], ["O", 0.9497, 0.7698, 0.9936], ["Ta", 0.4221, 0.2254, 0.4853], ["O", 0.9537, 0.8551, 0.2405], ["O", 0.1283, 0.2908, 0.0326], ["O", 0.0289, 0.622, 0.2006], ["Sn", 0.9212, 0.76, 0.4097], ["O", 0.7468, 0.3966, 0.826], ["O", 0.1427, 0.432, 0.2679], ["Sn", 0.8887, 0.515, 0.1981], ["O", 0.2194, 0.6992, 0.1757], ["O", 0.8546, 0.1062, 0.1899], ["Ta", 0.9998, 0.2786, 0.6519], ["O", 0.6223, 0.6197, 0.0063], ["O", 0.7803, 0.6616, 0.1831], ["O", 0.9455, 0.2899, 0.8127], ["O", 0.3137, 0.0301, 0.8834], ["O", 0.9897, 0.8886, 0.5198], ["O", 0.5657, 0.567, 0.3355], ["Sn", 0.3064, 0.8545, 0.8338], ["O", 0.6804, 0.4916, 0.5085], ["O", 0.5729, 0.2049, 0.8315], ["O", 0.2845, 0.5437, 0.7258], ["O", 0.0611, 0.5598, 0.8365], ["O", 0.7603, 0.0695, 0.9324], ["Sn", 0.3484, 0.8118, 0.1337], ["Sn", 0.7549, 0.2246, 0.854], ["Sn", 0.0219, 0.7414, 0.8248], ["Ta", 0.1642, 0.5897, 0.3283], ["O", 0.632, 0.6406, 0.6983], ["O", 0.8528, 0.6452, 0.8213], ["Sn", 0.9042, 0.4678, 0.854], ["O", 0.348, 0.3387, 0.5766], ["O", 0.5213, 0.9683, 0.8061], ["Sn", 0.1269, 0.5465, 0.6572], ["O", 0.1901, 0.9195, 0.1461], ["Sn", 0.7828, 0.6969, 0.9944], ["O", 0.1453, 0.353, 0.693], ["O", 0.7267, 0.862, 0.0764], ["O", 0.2501, 0.237, 0.4077], ["Sn", 0.2238, 0.1501, 0.9846], ["O", 0.7703, 0.8437, 0.3649], ["O", 0.9014, 0.5638, 0.3749], ["Sn", 0.2435, 0.0411, 0.2743], ["O", 0.1939, 0.9819, 0.4299], ["O", 0.4525, 0.5811, 0.5431], ["O", 0.3022, 0.7699, 0.4811], ["O", 0.0663, 0.068, 0.9969], ["O", 0.8722, 0.5281, 0.0198], ["O", 0.4763, 0.4546, 0.7795], ["Ta", 0.4455, 0.1143, 0.7926], ["O", 0.9063, 0.8631, 0.7495], ["O", 0.5264, 0.0034, 0.056], ["O", 0.0957, 0.1526, 0.2461], ["Sn", 0.799, 0.9401, 0.2131], ["Ta", 0.4739, 0.6025, 0.702], ["Sn", 0.7196, 0.1959, 0.5376], ["O", 0.5753, 0.2988, 0.5362], ["O", 0.3286, 0.1301, 0.1325], ["O", 0.1401, 0.5296, 0.4831], ["O", 0.3237, 0.5785, 0.3302], ["O", 0.095, 0.7374, 0.3985], ["O", 0.4061, 0.7452, 0.744], ["Ta", 0.1738, 0.8533, 0.5335]]}, "structure_after_r2scan": {"lattice_angstrom": [[11.351, -0.309, 0.01], [-0.309, 11.544, 0.388], [0.01, 0.388, 11.065]], "sites_fractional": [["O", 0.7402, 0.8917, 0.6054], ["Sn", 0.7709, 0.2657, 0.1945], ["Sn", 0.4443, 0.6857, 0.4112], ["Sn", 0.6156, 0.677, 0.1809], ["O", 0.6107, 0.2158, 0.1346], ["O", 0.1, 0.7145, 0.6613], ["O", 0.3874, 0.1334, 0.6094], ["Sn", 0.987, 0.1732, 0.0637], ["Sn", 0.3072, 0.3628, 0.7449], ["Ta", 0.613, 0.4134, 0.3761], ["O", 0.3215, 0.2132, 0.8402], ["O", 0.7978, 0.1399, 0.697], ["Sn", 0.9009, 0.9899, 0.6172], ["Ta", 0.0954, 0.298, 0.3257], ["O", 0.0232, 0.1144, 0.6539], ["O", 0.486, 0.7668, 0.2401], ["O", 0.7224, 0.4365, 0.2292], ["O", 0.845, 0.2711, 0.025], ["Sn", 0.0794, 0.8057, 0.1088], ["O", 0.3822, 0.963, 0.274], ["Ta", 0.502, 0.101, 0.1982], ["Sn", 0.8396, 0.5073, 0.538], ["O", 0.9393, 0.3445, 0.2383], ["O", 0.4249, 0.8036, 0.9864], ["O", 0.0448, 0.2973, 0.4798], ["O", 0.589, 0.057, 0.5396], ["O", 0.9506, 0.4731, 0.6684], ["O", 0.2472, 0.8965, 0.6776], ["O", 0.7052, 0.2638, 0.3633], ["Sn", 0.7631, 0.7492, 0.7084], ["O", 0.5451, 0.8142, 0.4783], ["O", 0.6381, 0.0076, 0.2854], ["Ta", 0.6492, 0.9398, 0.4588], ["O", 0.8433, 0.6814, 0.5615], ["O", 0.7055, 0.8056, 0.87], ["O", 0.1676, 0.7918, 0.9237], ["O", 0.814, 0.0654, 0.4719], ["Sn", 0.6047, 0.9217, 0.9447], ["O", 0.8411, 0.3225, 0.5621], ["O", 0.4568, 0.1475, 0.3494], ["O", 0.4538, 0.3793, 0.3485], ["O", 0.9493, 0.769, 0.9891], ["Ta", 0.3983, 0.2534, 0.4684], ["O", 0.9552, 0.8657, 0.2243], ["O", 0.1375, 0.2586, 0.0094], ["O", 0.0434, 0.6275, 0.1923], ["Sn", 0.9223, 0.7676, 0.4065], ["O", 0.7388, 0.3834, 0.8286], ["O", 0.1504, 0.445, 0.2762], ["Sn", 0.8929, 0.5232, 0.2065], ["O", 0.2255, 0.7457, 0.1918], ["O", 0.8542, 0.1052, 0.1873], ["Ta", 0.9833, 0.2678, 0.6558], ["O", 0.6197, 0.6199, 0.0207], ["O", 0.7958, 0.6694, 0.1803], ["O", 0.9367, 0.2811, 0.8221], ["O", 0.3123, 0.0098, 0.8848], ["O", 0.9957, 0.8906, 0.5137], ["O", 0.579, 0.5837, 0.3324], ["Sn", 0.3257, 0.8407, 0.8356], ["O", 0.6743, 0.482, 0.5121], ["O", 0.5689, 0.1868, 0.797], ["O", 0.2796, 0.5308, 0.7409], ["O", 0.0566, 0.5539, 0.8493], ["O", 0.7257, 0.0564, 0.947], ["Sn", 0.3649, 0.8564, 0.1411], ["Sn", 0.7443, 0.2112, 0.8569], ["Sn", 0.0267, 0.7344, 0.827], ["Ta", 0.1695, 0.606, 0.3299], ["O", 0.6335, 0.6305, 0.7102], ["O", 0.8509, 0.6367, 0.8223], ["Sn", 0.8985, 0.454, 0.8637], ["O", 0.3255, 0.349, 0.5692], ["O", 0.4978, 0.9521, 0.7956], ["Sn", 0.1227, 0.5412, 0.6683], ["O", 0.2031, 0.9582, 0.1205], ["Sn", 0.7862, 0.6819, 0.9884], ["O", 0.1286, 0.3512, 0.7012], ["O", 0.6912, 0.8466, 0.0986], ["O", 0.2481, 0.2236, 0.3683], ["Sn", 0.2193, 0.1119, 0.9842], ["O", 0.7713, 0.8456, 0.3641], ["O", 0.9059, 0.5727, 0.38], ["Sn", 0.2395, 0.0668, 0.2758], ["O", 0.1986, 0.9849, 0.4326], ["O", 0.4487, 0.5742, 0.5529], ["O", 0.3015, 0.7646, 0.4755], ["O", 0.0446, 0.0442, 0.9773], ["O", 0.8673, 0.5196, 0.0262], ["O", 0.4669, 0.4314, 0.7862], ["Ta", 0.4319, 0.1041, 0.768], ["O", 0.9184, 0.8557, 0.7474], ["O", 0.5023, 0.9923, 0.0704], ["O", 0.0839, 0.154, 0.2334], ["Sn", 0.7935, 0.9419, 0.205], ["Ta", 0.4739, 0.5855, 0.7154], ["Sn", 0.7125, 0.1912, 0.5374], ["O", 0.5643, 0.2897, 0.521], ["O", 0.341, 0.1482, 0.1295], ["O", 0.1409, 0.5404, 0.4897], ["O", 0.3283, 0.5898, 0.3221], ["O", 0.0932, 0.7448, 0.3978], ["O", 0.4099, 0.7202, 0.762], ["Ta", 0.1805, 0.8477, 0.5317]]}, "run_times": ["r²SCAN and HSE06 on the channel's crystal in our DFT code (4 atoms): 11 s on 16 vCPUs (Intel Xeon).", "melt, quench and vibrations of the glass with PET-MAD, 6 runs (104 atoms): 1,802 to 2,399 s each on 4 vCPUs (AMD EPYC).", "r²SCAN relaxation of the glass in our DFT code, 6 runs (104 atoms): 273 to 554 s each on 16 vCPUs (Intel Xeon).", "levels of the glass in our DFT code, once with HSE06 and twice with dielectric-dependent PBE0, 6 runs (104 atoms): 422 to 854 s each on 16 vCPUs (Intel Xeon).", "melt and quench of the insulator on the channel with PET-MAD, 10 runs (284 atoms): 548 to 3,017 s each on 16 vCPUs (AMD EPYC, Intel Xeon).", "r²SCAN relaxation of the stack in our DFT code, 10 runs (374 atoms): 491 to 1,434 s each on 16 vCPUs (Intel Xeon)."]}